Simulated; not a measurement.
{"formula": "LiAlSi2O6·H2O", "space_group": "P1", "property": "relaxed structure and formation energy", "method": {"name": "r²SCAN", "program": "dft", "known_error": "On oxides and halides in our tests, it missed measured formation enthalpies by 0.07 eV per atom and volumes by 1% on average. Its competing phases and elements may have used any of our builds. Put on one zero, their energies agreed within 0.13 meV per atom in nine of ten, but about one magnetic run in fifty ended in another state."}, "notes": ["The hull is built from a list of measured and predicted phases of these elements, in the same method. Most of those were relaxed by a learned potential and then loosely by DFT, which in a few left the potential's cell as it was.", "A label such as Li1 counts that element's sites, in the structure's order.", "The gap in r²SCAN is typically 20 to 30% too narrow, by our tests."], "caution": "Some of these results are doubtful; see the notes after them.", "structure": {"cell": {"a": 4.932, "b": 7.627, "c": 8.593, "alpha": 114.5, "beta": 90.02, "gamma": 90.13}, "sites": [["Li", "1a", 0, 0, 0], ["Li", "1a", 0.4977, 0.7185, 0.386], ["Al", "1a", 0.0086, 0.9348, 0.3195], ["Al", "1a", 0.496, 0.9648, 0.7994], ["H", "1a", 0.2962, 0.3791, 0.217], ["H", "1a", 0.4366, 0.3867, 0.379], ["H", "1a", 0.7936, 0.3356, 0.1704], ["H", "1a", 0.9391, 0.33, 0.0103], ["Si", "1a", 0.4286, 0.3851, 0.8073], ["Si", "1a", 0.5089, 0.8082, 0.0793], ["Si", "1a", 0.9305, 0.3687, 0.5957], ["Si", "1a", 0.9962, 0.7742, 0.5921], ["O", "1a", 0.0319, 0.1793, 0.4408], ["O", "1a", 0.1127, 0.4141, 0.7668], ["O", "1a", 0.3173, 0.8252, 0.6113], ["O", "1a", 0.3307, 0.8384, 0.2468], ["O", "1a", 0.3727, 0.9137, 0.9687], ["O", "1a", 0.457, 0.43, 0.2885], ["O", "1a", 0.4536, 0.2076, 0.858], ["O", "1a", 0.5337, 0.5772, 0.9658], ["O", "1a", 0.612, 0.3544, 0.64], ["O", "1a", 0.8112, 0.8936, 0.1378], ["O", "1a", 0.8403, 0.9011, 0.7698], ["O", "1a", 0.869, 0.8131, 0.4351], ["O", "1a", 0.9568, 0.2873, 0.1012], ["O", "1a", 0.9549, 0.5461, 0.54]], "relaxed_in": "r²SCAN", "before_relaxation": {"source": "a measured one from the Crystallography Open Database", "space_group": "P1", "cell": {"a": 4.956, "b": 7.601, "c": 8.607, "alpha": 114.38, "beta": 90.02, "gamma": 90.02}, "sites": [["Li", "1a", 0, 0, 0], ["Li", "1a", 0.498, 0.727, 0.389], ["Al", "1a", 0.0063, 0.9407, 0.3225], ["Al", "1a", 0.4963, 0.9711, 0.8026], ["H", "1a", 0.322, 0.42, 0.243], ["H", "1a", 0.432, 0.4, 0.351], ["H", "1a", 0.852, 0.32, 0.163], ["H", "1a", 0.982, 0.35, 0.013], ["Si", "1a", 0.4315, 0.3919, 0.8106], ["Si", "1a", 0.5067, 0.815, 0.0834], ["Si", "1a", 0.9326, 0.3751, 0.5992], ["Si", "1a", 0.9961, 0.7805, 0.596], ["O", "1a", 0.0236, 0.1851, 0.4424], ["O", "1a", 0.1183, 0.4163, 0.7662], ["O", "1a", 0.3142, 0.8346, 0.6167], ["O", "1a", 0.3289, 0.8495, 0.2507], ["O", "1a", 0.3746, 0.9208, 0.9719], ["O", "1a", 0.457, 0.4423, 0.293], ["O", "1a", 0.4604, 0.2152, 0.8622], ["O", "1a", 0.5253, 0.5832, 0.9709], ["O", "1a", 0.6185, 0.3655, 0.6488], ["O", "1a", 0.8092, 0.8962, 0.1409], ["O", "1a", 0.8374, 0.9049, 0.7715], ["O", "1a", 0.872, 0.8186, 0.4386], ["O", "1a", 0.954, 0.2876, 0.1022], ["O", "1a", 0.96, 0.5521, 0.545]]}}, "values": {"formation_energy_eV_per_atom": -2.574, "energy_above_hull_meV_per_atom": 2, "cohesive_energy_eV_per_atom": 5.58, "band_gap_eV": 5.65, "gap_is_direct": false, "least_direct_gap_eV": 5.67, "density_g_per_cm3": 2.3, "volume_Å3_per_atom": 11.31, "magnetic_order": "none", "dimensions_of_bonding": 3, "is_polar": true, "nearest_neighbours_Å": {"H–O": 0.97, "Si–O": 1.59, "Al–O": 1.72, "Li–O": 1.93}, "neighbours": {"Li1 and Li2": "4 O at 1.93 to 2.01 Å [LiO₄ tetrahedron, angles 104 to 115°]", "Al1 and Al2": "4 O at 1.72 to 1.76 Å [AlO₄ tetrahedron]", "H1 and H3": "1 O at 0.98 Å, facing 1 O at 1.92 Å (O–H···O 173 to 175°)", "H2 and H4": "1 O at 0.97 Å, facing 1 O at 2.51 to 2.58 Å (O–H···O 151 to 155°)", "Si1, Si2, Si3 and Si4": "4 O at 1.59 to 1.63 Å [SiO₄ tetrahedron, angles 106 to 112°]", "O1 and O7": "1 Si at 1.59 Å and 1 Al at 1.72 Å (Si–O–Al 150°)", "O2, O8, O9 and O14": "2 Si at 1.62 to 1.63 Å (136 to 150° apart)", "O3, O4, O5, O10, O11 and O12": "1 Si at 1.62 Å, 1 Al at 1.75 to 1.76 Å and 1 Li at 1.93 to 1.97 Å", "O6 and O13": "2 H at 0.97 to 0.98 Å (104° apart) and 1 Li at 2.01 Å"}, "shortest_distances_of_other_pairs_Å": {"Li–Al": 2.94, "Li–Si": 2.95, "Si–Si": 3.03, "Al–Si": 3.03}, "lowest_mixture_of_other_formulas": [{"formula": "LiAlSiO4", "space_group": "R3", "share_of_atoms": 0.538, "formation_energy_eV_per_atom": -3.042, "structure_is_from": "the Materials Project"}, {"formula": "H2O", "space_group": "Cmc2_1", "share_of_atoms": 0.231, "formation_energy_eV_per_atom": -1.045, "structure_is_from": "the Materials Project"}, {"formula": "SiO2", "space_group": "P3_221", "share_of_atoms": 0.231, "formation_energy_eV_per_atom": -3.021, "structure_is_from": "the Materials Project"}], "energy_above_that_mixture_meV_per_atom": 2}, "measured": ["Measured at an unlisted temperature: a = 4.956 Å, b = 7.601 Å, c = 8.607 Å, α = 114.38°, β = 90.02° and γ = 90.02° (Comodi et al., European Journal of Mineralogy, 2003; COD 9005576). The relaxed volume is 0.4% smaller. In the measured cell, the relaxed fractional coordinates put every atom but H within 0.06 Å of its measured place, and every H within 0.33 Å. A measured place of H is often rough, above all where it was found with X-rays, which hardly see H and put it too near the atom that it is bonded to.", "Measured: density 2.28 g/cm³ (bikitaite, calculated from X-ray cell)."], "notes_on_the_results": {"notes": ["DFT reaches this structure both by itself and after a learned potential has taken the relaxation's first steps. No distortion of lower symmetry was looked for, except any that an order of spins or orbitals brings, so the crystal may be unstable against one.", "Through its 4 O, each Li shares corners with 3 Al and 3 Si. Through its 4 O, each Al shares corners with 3 Li and 4 Si. Through their 4 O, Si1 and Si3 each share corners with 1 Al and 3 Si (Si–O–Si 136 to 150°). Through their 4 O, Si2 and Si4 each share corners with 3 Li, 3 Al and 1 Si (Si–O–Si 149 to 150°).", "The formation energy is relative to bcc Li, fcc Al, H₂ molecules, diamond Si and O₂ molecules.", "Learned potentials relaxed some other structures of this formula and put them higher, and DFT didn't calculate them, so one may still be lower.", "No moments survive from a start with parallel spins.", "The band gap is indirect, from the zone-boundary point k = (0, 0.5, −0.5) to Γ. The least direct gap lies at Γ. Here k is in the reciprocal axes of the conventional cell."]}, "run_times": {"relaxation_and_ground_state": ["The learned potential PET-MAD, first guess at the structure, which DFT may not use (26 atoms): 19 s on 4 vCPUs (Intel Xeon).", "r²SCAN single point, 3 runs (26 atoms): from 11 s (36 k-points, spin-polarised) to 22 s (144 k-points) on 16 vCPUs (AMD EPYC), summing to 44 s.", "r²SCAN relaxation, 2 runs (26 atoms): 11 s (36 k-points, 5 steps) and 12 s (24 k-points, 7 steps) on 16 vCPUs (AMD EPYC).", "r²SCAN single point with band energies, 2 runs (26 atoms, 36 k-points): 12 s (bands at 29 k-points) and 26 s (bands at 147 k-points) on 16 vCPUs (AMD EPYC).", "Together these used 29 vCPU-minutes."]}}